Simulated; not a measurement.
{"material": "amorphous Sc₂O₃ on monolayer MoSe₂", "family": "amorphous insulators on monolayer channels", "design": {"channel": "MoSe2", "host": "Sc", "guest": null, "share": 0.5, "nitrogen": 0}, "what": "one periodic stack of amorphous Sc₂O₃ and monolayer MoSe₂, with two interfaces", "formula": "Mo12Sc50H8O79Se24", "method": "A stack is periodic, with one perfect trigonal prismatic sheet of 12 formula units between the two faces of a film of the insulator. The film was melted and quenched alone by the learned potential PET-MAD, with every mass set to 25 u, and four hydrogens on each face, which extra anions balance (two H₂O in an oxide). Restraints kept it within 21 Å, the anions apart, and each hydrogen on an anion near its face. That potential, with D3's dispersion, laid the sheet on the film and set the stack's height. Then r²SCAN+rVV10 relaxed its atoms for up to about eight steps at Γ, and r²SCAN at one other k-point lined up the sheet and the film's middle by the potentials at their atoms. The insulator's edges are medians over 6 cells of the glass alone, which PET-MAD quenched and r²SCAN relaxed. They are from PBE0 with 1/ε∞ of exact exchange, in one snapshot of PET-MAD's zero-point and 300 K vibrations. The sheet is cut from the 2H crystal, as r²SCAN+rVV10 relaxes that. Its edges are the free sheet's in HSE06, each moved as spin–orbit coupling moves r²SCAN's. The code is our DFT code, but for the crystal, the spin–orbit shifts and the glass's ε∞, which are VASP's.", "check_against_measurements": {"summary": "This method failed its check, against 20 barriers for holes by photoemission on MoS₂ and WS₂ of one or more layers. A change of insulator was 1.31 eV off (root mean square), where 0.5 was allowed and predicting no change gives 1.28. The values were 1.0 eV off, and the worst, one each of TiO₂ and ZnO, 2.5 eV. Three changes of channel on silica were 0.95 eV off, against 0.57. Six conduction edges by internal photoemission were from 0.4 eV too low to 1.4 eV too high. These figures are from before hydrogen was tethered to the anions in the melt. The channel's gap, which the barrier for electrons subtracts, is unchecked, as are the density, the permittivity and the bonds.", "properties": {}}, "caveats": ["The barriers rest on the dipoles of the film's faces, which the potential and the assumed amount of hydrogen set, and the standard errors leave that out. The potential feels no long-range field, and nothing keeps a film unpolarised. So a stack's barriers are for the film's middle, between faces whose own can differ by 2 eV. An insulator that is grown on a sheet may meet it quite differently, and its screening of the sheet's gap isn't included.", "A stack has a gap if r²SCAN gives it over 0.3 eV at its one k-point. The others are averaged in, and the mean is unsound if they are the majority.", "By our own rule, a cell is partly crystallised if its cations' strongest Bragg peak is over half a perfect crystal's. Glassy ones have 0.15 to 0.4 of it, and some lie between.", "The hybrid's gaps of these glasses can miss those of real films by about 2 eV either way. Silica's is 9.9 eV against a measured 8.9 (Afanas'ev and Stesmans, 2000).", "The quick quench leaves defects in some films, such as molecules of water, or silicon with under four anions."], "this_stack": {"electron_barrier_ev": 2.135, "hole_barrier_ev": 1.843, "r2scan_gap_at_one_k_point_ev": 1.943}, "mean_of_all_stacks": {"electron_barrier_ev": 2.256, "hole_barrier_ev": 1.722, "percent_with_a_gap": 100.0}, "partly_crystallised": false, "strongest_bragg_peak_of_the_cations": 0.326, "closest_pair_across_without_hydrogen": {"atoms": "Se–O", "angstrom": 2.71}, "hydrogens_on_no_anion": 0, "quench_ps": 13.8, "structure_from_learned_potential": {"lattice_angstrom": [[11.46, 0.0, 0.0], [-5.73, 9.924, 0.0], [0.0, 0.0, 22.445]], "sites_fractional": [["Mo", 0.1818, 0.7118, 0.0617], ["Se", 0.8503, 0.3797, 0.9871], ["Se", 0.8488, 0.379, 0.1355], ["Mo", 0.348, 0.045, 0.061], ["Se", 0.0167, 0.7127, 0.9873], ["Se", 0.0156, 0.7133, 0.1346], ["Mo", 0.1823, 0.2127, 0.0613], ["Se", 0.8484, 0.878, 0.9876], ["Se", 0.85, 0.8799, 0.1345], ["Mo", 0.3459, 0.5435, 0.0639], ["Se", 0.0171, 0.2137, 0.9867], ["Se", 0.016, 0.2125, 0.135], ["Mo", 0.5154, 0.8807, 0.0627], ["Se", 0.1831, 0.5453, 0.9884], ["Se", 0.1795, 0.545, 0.1367], ["Mo", 0.5157, 0.3811, 0.0607], ["Se", 0.1825, 0.0465, 0.9871], ["Se", 0.1826, 0.046, 0.1352], ["Mo", 0.6825, 0.7131, 0.0623], ["Se", 0.3482, 0.3806, 0.9877], ["Se", 0.3493, 0.3772, 0.1361], ["Mo", 0.8514, 0.0467, 0.0606], ["Se", 0.5104, 0.7109, 0.992], ["Se", 0.5156, 0.7134, 0.1368], ["Mo", 0.6843, 0.2135, 0.0609], ["Se", 0.3495, 0.8787, 0.988], ["Se", 0.3473, 0.8794, 0.1351], ["Mo", 0.8504, 0.5462, 0.0612], ["Se", 0.5159, 0.213, 0.9871], ["Se", 0.516, 0.2143, 0.1324], ["Mo", 0.0163, 0.8796, 0.061], ["Se", 0.6834, 0.5482, 0.988], ["Se", 0.6836, 0.5463, 0.1344], ["Mo", 0.0159, 0.3792, 0.0616], ["Se", 0.6824, 0.045, 0.9878], ["Se", 0.6864, 0.0478, 0.1338], ["O", 0.3279, 0.0852, 0.6242], ["O", 0.3943, 0.7889, 0.6632], ["Sc", 0.7811, 0.2993, 0.639], ["O", 0.7031, 0.495, 0.4651], ["O", 0.0463, 0.1115, 0.3772], ["O", 0.7427, 0.6139, 0.3301], ["O", 0.1084, 0.0327, 0.7603], ["Sc", 0.2451, 0.4929, 0.7732], ["Sc", 0.0726, 0.8199, 0.777], ["O", 0.4708, 0.1325, 0.8138], ["Sc", 0.1611, 0.0971, 0.3126], ["O", 0.3662, 0.1696, 0.3222], ["O", 0.8011, 0.9354, 0.6728], ["O", 0.7011, 0.7018, 0.486], ["Sc", 0.8666, 0.0338, 0.3332], ["O", 0.3523, 0.3252, 0.631], ["Sc", 0.7464, 0.0595, 0.7085], ["Sc", 0.2859, 0.1303, 0.8147], ["O", 0.7289, 0.3196, 0.3163], ["O", 0.5989, 0.4381, 0.8426], ["O", 0.4267, 0.9117, 0.557], ["Sc", 0.4092, 0.9735, 0.653], ["O", 0.9941, 0.767, 0.4388], ["O", 0.9331, 0.5378, 0.514], ["Sc", 0.4885, 0.4748, 0.6854], ["O", 0.3588, 0.007, 0.4387], ["O", 0.4317, 0.5433, 0.7525], ["O", 0.8454, 0.8575, 0.3776], ["Sc", 0.5172, 0.5521, 0.4487], ["Sc", 0.9503, 0.2213, 0.5174], ["Sc", 0.3162, 0.9167, 0.3592], ["Sc", 0.0496, 0.9765, 0.4416], ["O", 0.9903, 0.0258, 0.2635], ["Sc", 0.6298, 0.6693, 0.5725], ["Sc", 0.1173, 0.3263, 0.3788], ["Sc", 0.7476, 0.3525, 0.4946], ["O", 0.8955, 0.503, 0.6524], ["O", 0.5203, 0.659, 0.6441], ["O", 0.546, 0.7145, 0.4002], ["Sc", 0.3999, 0.7164, 0.5841], ["Sc", 0.6692, 0.9069, 0.8341], ["Sc", 0.0597, 0.5633, 0.5843], ["Sc", 0.5428, 0.9311, 0.2749], ["O", 0.53, 0.0625, 0.2253], ["O", 0.1305, 0.5052, 0.3515], ["O", 0.2206, 0.918, 0.8459], ["Sc", 0.8566, 0.6646, 0.4993], ["Sc", 0.2398, 0.4656, 0.5113], ["O", 0.8334, 0.1133, 0.5872], ["Sc", 0.5091, 0.2871, 0.6033], ["O", 0.136, 0.5006, 0.7027], ["O", 0.1454, 0.2803, 0.55], ["Sc", 0.5816, 0.3076, 0.7683], ["O", 0.145, 0.9324, 0.5283], ["O", 0.218, 0.1488, 0.4573], ["O", 0.0583, 0.3853, 0.4607], ["Sc", 0.413, 0.2051, 0.4363], ["Sc", 0.8721, 0.9652, 0.5902], ["O", 0.9055, 0.5196, 0.3869], ["O", 0.386, 0.2629, 0.7452], ["O", 0.2811, 0.9073, 0.7302], ["O", 0.9683, 0.3605, 0.5853], ["O", 0.4936, 0.4015, 0.3905], ["O", 0.8774, 0.2586, 0.7032], ["Sc", 0.2343, 0.1664, 0.6865], ["Sc", 0.7117, 0.1654, 0.387], ["O", 0.4307, 0.2639, 0.5209], ["Sc", 0.807, 0.6078, 0.6644], ["O", 0.8563, 0.0454, 0.7913], ["O", 0.5239, 0.9141, 0.8726], ["O", 0.6988, 0.8939, 0.2799], ["O", 0.0623, 0.3775, 0.8114], ["Sc", 0.6933, 0.4419, 0.3766], ["O", 0.5442, 0.3759, 0.2548], ["Sc", 0.6942, 0.635, 0.8105], ["O", 0.4566, 0.588, 0.2959], ["Sc", 0.4098, 0.3821, 0.3114], ["Sc", 0.9597, 0.4334, 0.7563], ["O", 0.5784, 0.9445, 0.7582], ["Sc", 0.6654, 0.7361, 0.33], ["O", 0.1323, 0.9136, 0.3434], ["Sc", 0.0768, 0.8735, 0.6148], ["O", 0.6495, 0.8672, 0.5466], ["O", 0.6482, 0.7336, 0.8759], ["Sc", 0.6419, 0.047, 0.5568], ["O", 0.8916, 0.7726, 0.8097], ["O", 0.3677, 0.7923, 0.306], ["Sc", 0.9393, 0.4352, 0.316], ["Sc", 0.0568, 0.1979, 0.7975], ["O", 0.9892, 0.6265, 0.2818], ["Sc", 0.5007, 0.7409, 0.7247], ["O", 0.1536, 0.7511, 0.6223], ["Sc", 0.3362, 0.6476, 0.3649], ["O", 0.6554, 0.2503, 0.5654], ["O", 0.0739, 0.0522, 0.619], ["O", 0.2073, 0.6504, 0.514], ["O", 0.0484, 0.6398, 0.7656], ["Sc", 0.9461, 0.7315, 0.3514], ["Sc", 0.8836, 0.8991, 0.7447], ["Sc", 0.2095, 0.7061, 0.7081], ["O", 0.5323, 0.0495, 0.3399], ["O", 0.6785, 0.7817, 0.7659], ["O", 0.2021, 0.223, 0.8501], ["Sc", 0.2706, 0.8617, 0.4991], ["O", 0.3102, 0.481, 0.4224], ["O", 0.2173, 0.3014, 0.308], ["O", 0.7196, 0.9977, 0.3935], ["O", 0.862, 0.7579, 0.5841], ["Sc", 0.7274, 0.8784, 0.4557], ["O", 0.6323, 0.5074, 0.6099], ["O", 0.2489, 0.7476, 0.4111], ["O", 0.613, 0.2889, 0.6802], ["O", 0.7719, 0.1843, 0.4794], ["O", 0.4465, 0.5837, 0.5272], ["Sc", 0.4203, 0.9373, 0.8101], ["O", 0.6183, 0.2594, 0.4246], ["Sc", 0.1112, 0.3524, 0.6407], ["Sc", 0.0739, 0.5719, 0.4395], ["O", 0.9189, 0.0068, 0.4955], ["O", 0.9621, 0.796, 0.6939], ["O", 0.2325, 0.53, 0.5985], ["O", 0.9111, 0.2426, 0.3437], ["Sc", 0.5403, 0.1944, 0.2804], ["O", 0.151, 0.2796, 0.7171], ["O", 0.6713, 0.5318, 0.7313], ["O", 0.3294, 0.6975, 0.7758], ["O", 0.6153, 0.0631, 0.6457], ["Sc", 0.2319, 0.156, 0.5481], ["O", 0.7753, 0.3514, 0.798], ["H", 0.4346, 0.598, 0.2554], ["H", 0.9516, 0.9844, 0.2258], ["H", 0.622, 0.4527, 0.2379], ["H", 0.0326, 0.668, 0.2448], ["H", 0.1925, 0.8931, 0.8867], ["H", 0.5816, 0.6943, 0.9068], ["H", 0.7741, 0.3535, 0.8408], ["H", 0.5559, 0.4051, 0.8805]]}, "structure_after_r2scan": {"lattice_angstrom": [[11.46, 0.0, 0.0], [-5.73, 9.924, 0.0], [0.0, 0.0, 22.445]], "sites_fractional": [["Mo", 0.188, 0.739, 0.0593], ["Se", 0.8552, 0.4069, 0.9851], ["Se", 0.8546, 0.4057, 0.1338], ["Mo", 0.3539, 0.072, 0.0592], ["Se", 0.0216, 0.7392, 0.9851], ["Se", 0.0221, 0.7409, 0.1331], ["Mo", 0.1887, 0.2401, 0.0593], ["Se", 0.8532, 0.9041, 0.9848], ["Se", 0.8556, 0.9075, 0.1322], ["Mo", 0.3525, 0.5715, 0.0619], ["Se", 0.0234, 0.2411, 0.9842], ["Se", 0.0215, 0.2393, 0.1332], ["Mo", 0.5217, 0.9089, 0.0606], ["Se", 0.189, 0.5723, 0.9857], ["Se", 0.1851, 0.5722, 0.1347], ["Mo", 0.5217, 0.4072, 0.0597], ["Se", 0.1883, 0.0736, 0.9848], ["Se", 0.1884, 0.0731, 0.1334], ["Mo", 0.6876, 0.7392, 0.0606], ["Se", 0.3553, 0.4085, 0.9858], ["Se", 0.3546, 0.4043, 0.1347], ["Mo", 0.8567, 0.0739, 0.0579], ["Se", 0.5175, 0.7395, 0.9898], ["Se", 0.5209, 0.7411, 0.1355], ["Mo", 0.6891, 0.2396, 0.059], ["Se", 0.3557, 0.9062, 0.9854], ["Se", 0.3524, 0.9055, 0.1335], ["Mo", 0.8549, 0.5729, 0.0598], ["Se", 0.5213, 0.2399, 0.9851], ["Se", 0.5214, 0.2389, 0.1319], ["Mo", 0.022, 0.9068, 0.0589], ["Se", 0.6886, 0.574, 0.9862], ["Se", 0.6887, 0.5729, 0.1342], ["Mo", 0.0212, 0.406, 0.0593], ["Se", 0.6878, 0.0726, 0.9847], ["Se", 0.6932, 0.0752, 0.1324], ["O", 0.3316, 0.0848, 0.6243], ["O", 0.3927, 0.7797, 0.6637], ["Sc", 0.7838, 0.2918, 0.6399], ["O", 0.7, 0.4882, 0.4649], ["O", 0.0459, 0.1064, 0.3783], ["O", 0.742, 0.6087, 0.3307], ["O", 0.1068, 0.0225, 0.7609], ["Sc", 0.2434, 0.4884, 0.7761], ["Sc", 0.0686, 0.8085, 0.7779], ["O", 0.4704, 0.1215, 0.8117], ["Sc", 0.1601, 0.0917, 0.3129], ["O", 0.3647, 0.1653, 0.3198], ["O", 0.7977, 0.9251, 0.6732], ["O", 0.7033, 0.697, 0.4869], ["Sc", 0.8667, 0.0295, 0.3339], ["O", 0.3375, 0.319, 0.6325], ["Sc", 0.7397, 0.0482, 0.7087], ["Sc", 0.2864, 0.1199, 0.8137], ["O", 0.7289, 0.3136, 0.3161], ["O", 0.5887, 0.4267, 0.8441], ["O", 0.4239, 0.9036, 0.5572], ["Sc", 0.4028, 0.9619, 0.6523], ["O", 0.9928, 0.7569, 0.4392], ["O", 0.9288, 0.5246, 0.515], ["Sc", 0.484, 0.4618, 0.6876], ["O", 0.3585, 0.9996, 0.4388], ["O", 0.4269, 0.534, 0.7527], ["O", 0.8458, 0.8528, 0.3784], ["Sc", 0.5205, 0.5468, 0.449], ["Sc", 0.9516, 0.2168, 0.52], ["Sc", 0.3155, 0.9103, 0.3593], ["Sc", 0.0464, 0.9683, 0.4415], ["O", 0.9896, 0.0191, 0.2643], ["Sc", 0.6296, 0.658, 0.5736], ["Sc", 0.1151, 0.3193, 0.3793], ["Sc", 0.7432, 0.3442, 0.4947], ["O", 0.8969, 0.4952, 0.6514], ["O", 0.5215, 0.6514, 0.6448], ["O", 0.5481, 0.7097, 0.401], ["Sc", 0.4086, 0.7144, 0.5843], ["Sc", 0.6679, 0.8969, 0.8342], ["Sc", 0.0599, 0.5522, 0.5853], ["Sc", 0.5432, 0.9274, 0.2748], ["O", 0.5313, 0.0593, 0.2241], ["O", 0.1286, 0.4991, 0.3522], ["O", 0.2204, 0.9096, 0.8457], ["Sc", 0.8552, 0.6547, 0.5], ["Sc", 0.2419, 0.4632, 0.5096], ["O", 0.8281, 0.1064, 0.5889], ["Sc", 0.5086, 0.2784, 0.6046], ["O", 0.1386, 0.4913, 0.7031], ["O", 0.1489, 0.2756, 0.5477], ["Sc", 0.5822, 0.2993, 0.7689], ["O", 0.1423, 0.9229, 0.5286], ["O", 0.217, 0.1386, 0.4573], ["O", 0.0573, 0.3785, 0.4611], ["Sc", 0.412, 0.1986, 0.4373], ["Sc", 0.8672, 0.9578, 0.5909], ["O", 0.9016, 0.5103, 0.3874], ["O", 0.3875, 0.2564, 0.7436], ["O", 0.2763, 0.8976, 0.7293], ["O", 0.9792, 0.3514, 0.5903], ["O", 0.4919, 0.3939, 0.3906], ["O", 0.8569, 0.2468, 0.7105], ["Sc", 0.2292, 0.1531, 0.6874], ["Sc", 0.7119, 0.1599, 0.3873], ["O", 0.4296, 0.2569, 0.5218], ["Sc", 0.8034, 0.5946, 0.6659], ["O", 0.8543, 0.0338, 0.7915], ["O", 0.5217, 0.9027, 0.8731], ["O", 0.6992, 0.8908, 0.2805], ["O", 0.0612, 0.3672, 0.8127], ["Sc", 0.6918, 0.4347, 0.376], ["O", 0.5527, 0.3791, 0.2575], ["Sc", 0.6903, 0.6246, 0.8116], ["O", 0.456, 0.5832, 0.2968], ["Sc", 0.4085, 0.3768, 0.3118], ["Sc", 0.9577, 0.4228, 0.7586], ["O", 0.5751, 0.9322, 0.7592], ["Sc", 0.6651, 0.7319, 0.3299], ["O", 0.1309, 0.909, 0.3452], ["Sc", 0.0666, 0.8584, 0.6148], ["O", 0.6469, 0.8592, 0.5479], ["O", 0.6396, 0.7209, 0.8771], ["Sc", 0.6382, 0.041, 0.5574], ["O", 0.8878, 0.7622, 0.811], ["O", 0.3689, 0.7877, 0.306], ["Sc", 0.9378, 0.4286, 0.3163], ["Sc", 0.0557, 0.1875, 0.7984], ["O", 0.9882, 0.621, 0.2826], ["Sc", 0.4988, 0.7312, 0.7247], ["O", 0.1516, 0.7426, 0.6225], ["Sc", 0.3346, 0.6405, 0.3648], ["O", 0.6538, 0.2427, 0.5665], ["O", 0.0714, 0.0413, 0.6191], ["O", 0.202, 0.6409, 0.5125], ["O", 0.0474, 0.6301, 0.7655], ["Sc", 0.9451, 0.7268, 0.3518], ["Sc", 0.8803, 0.8886, 0.7451], ["Sc", 0.2065, 0.696, 0.7078], ["O", 0.532, 0.0457, 0.3389], ["O", 0.6758, 0.7706, 0.7664], ["O", 0.2077, 0.2178, 0.8489], ["Sc", 0.2674, 0.8525, 0.4988], ["O", 0.3107, 0.4759, 0.4214], ["O", 0.2156, 0.2952, 0.3087], ["O", 0.7191, 0.9922, 0.3943], ["O", 0.8582, 0.7456, 0.5852], ["Sc", 0.7252, 0.8718, 0.4568], ["O", 0.6266, 0.4952, 0.6113], ["O", 0.2481, 0.7409, 0.4104], ["O", 0.6165, 0.2868, 0.6805], ["O", 0.7718, 0.1794, 0.4807], ["O", 0.4487, 0.5769, 0.5266], ["Sc", 0.4167, 0.9236, 0.8103], ["O", 0.6166, 0.2523, 0.4243], ["Sc", 0.1401, 0.3526, 0.6387], ["Sc", 0.0709, 0.5638, 0.4394], ["O", 0.9172, 0.0003, 0.4965], ["O", 0.9584, 0.7844, 0.695], ["O", 0.2414, 0.5309, 0.5969], ["O", 0.9101, 0.2368, 0.344], ["Sc", 0.5405, 0.1909, 0.2797], ["O", 0.1435, 0.2643, 0.7175], ["O", 0.6677, 0.524, 0.7323], ["O", 0.3281, 0.6925, 0.7771], ["O", 0.608, 0.052, 0.6463], ["Sc", 0.2296, 0.1461, 0.5484], ["O", 0.7795, 0.3668, 0.8024], ["H", 0.4348, 0.5964, 0.2566], ["H", 0.9446, 0.9748, 0.2279], ["H", 0.6363, 0.4611, 0.2501], ["H", 0.0424, 0.6671, 0.2484], ["H", 0.1944, 0.886, 0.8868], ["H", 0.5587, 0.6799, 0.9007], ["H", 0.7778, 0.393, 0.8431], ["H", 0.5168, 0.3944, 0.8728]]}, "definitions": "The barrier for holes is the channel's valence edge less the insulator's, and that for electrons is the insulator's conduction edge less the channel's. By our own rule, the glass's valence edge passes over one filled level for every 20 anions, which in oxides usually puts it 0.2 to 0.7 eV under the highest, and with nitrogen can put it further. Its conduction edge passes over up to as many empty levels that are spread over fewer than ten atoms.", "run_times": ["r²SCAN and HSE06 on the channel in our DFT code, 2 runs (3 to 12 atoms): 10 to 58 s each on 16 vCPUs (AMD EPYC).", "melt, quench and vibrations of the glass with PET-MAD, 6 runs (105 atoms): 959 to 2,937 s each on 4 vCPUs (AMD EPYC, Intel Xeon).", "r²SCAN relaxation of the glass in our DFT code, 6 runs (105 atoms): 75 to 466 s each on 16 vCPUs (AMD EPYC, Intel Xeon).", "levels of the glass in our DFT code, once with HSE06 and twice with dielectric-dependent PBE0, 6 runs (105 atoms): 253 to 497 s each on 16 vCPUs (AMD EPYC).", "melt and quench of the film with PET-MAD, 16 runs (137 atoms): 1,564 to 3,142 s each on 4 vCPUs (AMD EPYC).", "relaxation of the sheet on the film with PET-MAD and D3, 16 runs (173 atoms): 269 to 439 s each on 4 vCPUs (AMD EPYC, Intel Xeon).", "r²SCAN+rVV10 relaxation of the stack in our DFT code, 16 runs (173 atoms): 77 to 180 s each on 16 vCPUs (AMD EPYC, Intel Xeon)."]}